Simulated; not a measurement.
{"formula": "YAgTe2", "space_group": "P3m1", "property": "effective masses", "method": {"name": "r²SCAN+rVV10 without spin–orbit coupling or phonons, as the bare bands' conductivity masses, averaged over each edge's carriers at 300 K", "program": "The DFT code and BoltzTraP2 26.3.1", "known_error": "In our tests against HSE06 with spin–orbit coupling, r²SCAN's mean masses were 8% off for the electrons of 12 semiconductors and 13% off for the holes of nine, which were mostly too light."}, "notes": ["A carrier's mass is the harmonic mean over directions.", "The distance to the next band is the least at one k-point, among the states within 0.1 eV of the edge.", "Spin–orbit coupling on its heavy atoms can change the masses markedly.", "Spin–orbit coupling splits a degenerate valence top, and can make the holes' density-of-states mass lighter.", "The remaining notes are on the crystal's structure and ground state.", "r²SCAN+rVV10 puts Cu's and Ag's filled d levels too high, so such a compound's gap is typically 0.6 to 1.1 eV too narrow, and can close.", "With spin–orbit coupling a gap in r²SCAN+rVV10 is usually too narrow, so it needn't be nearer the real one than the gap without."], "values": {"electron_mass_mₑ": 0.68, "electron_masses_by_direction_mₑ": {"in the ab plane": 0.56, "along c": 1.2}, "electron_density_of_states_mass_mₑ": 2.0, "effective_density_of_conduction_states_at_300_K_per_cm3": 7e+19, "conduction_bottom_at": "L", "distance_to_the_next_conduction_band_eV": 1.35, "hole_mass_mₑ": 0.53, "hole_masses_by_direction_mₑ": {"in the ab plane": 0.71, "along c": 0.35}, "hole_density_of_states_mass_mₑ": 1.3, "effective_density_of_valence_states_at_300_K_per_cm3": 3.9e+19, "valence_top_at": "Γ", "distance_to_the_next_valence_band_eV": 0.0}, "structure": {"cell": {"a": 4.459, "c": 7.276}, "sites": [["Ag", "1a", 0, 0, 0], ["Y", "1b", "1/3", "2/3", 0.4011], ["Te", "1a", 0, 0, 0.6241], ["Te", "1c", "2/3", "1/3", 0.1536]], "relaxed_in": "r²SCAN+rVV10", "starting_structure": "a calculated one from the Alexandria database"}, "ground_state": {"method": "r²SCAN+rVV10", "program": "dft", "energy_above_hull_meV_per_atom": 31, "magnetic_order": "none"}, "notes_on_the_results": {"notes": ["Two bands meet at the valence top, to within 5 meV.", "The remaining notes are on the crystal's structure and ground state.", "Another structure of this formula, one from the Materials Project in space group P-42_1m, lies 29 meV per atom below the crystal."]}, "run_times": {"this_property": ["r²SCAN+rVV10 single point with band energies, 5 runs (4 atoms, 100 k-points): from 7 s (bands at 1 k-point) to 19 s (bands at 276 k-points) on 4 vCPUs (AMD EPYC), summing to 64 s.", "r²SCAN+rVV10 single point with band energies, 2 runs (4 atoms, 100 k-points, bands at 320 k-points): 8 to 10 s each on 16 vCPUs (AMD EPYC).", "BoltzTraP2, band interpolation and Boltzmann transport (4 atoms, 4 bands, 802 irreducible k-points): 33 s on 4 vCPUs (AMD EPYC).", "Together these used 11 vCPU-minutes."]}}